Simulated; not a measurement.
{"formula": "BaCoRuAs2", "space_group": "I-4m2", "property": "Bader charges", "method": {"name": "r²SCAN, with Bader's analysis of the density", "program": "our DFT code", "known_error": "In our tests on over 100 crystals, our DFT code's and VASP's mean charges of an element differed by 0.01 e in the median, and by about 0.3 e at most, in perchlorates, where our DFT code's match a calculation with all the electrons."}, "notes": ["A Bader charge is not an oxidation state: in a salt it's usually smaller, and in an alloy it also counts how the atoms share the space.", "Our own script averages the atoms' charges, and gives any maximum of the density on a bond between two like atoms of a non-metal or metalloid to those atoms.", "Electrons between the atoms, as in an electride, count as an atom's unless the density has a maximum there.", "The remaining notes are on the crystal's structure and ground state.", "r²SCAN puts the magnetic metals Cr, Fe and Co too low in energy beside many of their compounds, so one that has been made can seem unstable, most of all where that element is among its competing phases."], "structure": {"cell": {"a": 3.985, "c": 12.912}, "sites": [["Ba", "2a", 0, 0, 0], ["Co", "2c", 0, 0.5, 0.25], ["Ru", "2d", 0, 0.5, 0.75], ["As", "4e", 0, 0, 0.3494]], "relaxed_in": "r²SCAN", "starting_structure": "a calculated one, made by putting other elements into a structure from the Materials Project or the Crystallography Open Database and relaxing it with the learned potential PET-OMat"}, "values": {"mean_charges_e": {"Ba": 1.31, "Co": 0.11, "Ru": -0.19, "As": -0.62}, "mean_basin_volumes_Å3": {"Ba": 26.1, "Co": 13.2, "Ru": 18.1, "As": 22.6}}, "ground_state": {"method": "r²SCAN", "program": "our DFT code", "energy_above_hull_meV_per_atom": 13, "magnetic_order": "none"}, "run_times": {"this_property": ["Our DFT code, r²SCAN single point with Bader charges (5 atoms, 972 k-points): 28 s on 4 vCPUs (AMD EPYC)."]}}